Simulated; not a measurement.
{"formula": "Cs2TlUCl8", "space_group": "P2/m", "property": "effective masses", "method": {"name": "r²SCAN+U without spin–orbit coupling or phonons, as the bare bands' conductivity masses, averaged over each edge's carriers at 300 K", "program": "The DFT code and BoltzTraP2 26.3.1"}, "notes": ["A carrier's mass is the harmonic mean over directions.", "The distance to the next band is the least at one k-point, among the states within 0.1 eV of the edge.", "A density-of-states mass is that of one band with both spins which would hold as many carriers.", "The moments are held in their order, which a real crystal may have lost at 300 K. Another order, even of nearly the same energy, can halve or double a heavy mass.", "Values are capped at 50 mₑ. A heavier mass is only rough, and the interpolation's noise can make it far too light.", "These masses can depend strongly on the U, and with the same U two codes differed by a quarter in one of our tests. Real carriers in such a crystal may hop as small polarons, which are left out.", "In reality an actinide's 5f bands are much changed by spin–orbit coupling and by correlation, which are left out, so the figures for any edge that is made of them are only a rough guide.", "Coordinates of k are in the reciprocal axes of the conventional cell.", "The remaining notes are on the crystal's structure and ground state.", "The ground state's moments on uranium are the spins alone, without the orbital moments that spin–orbit coupling brings. The real moments on uranium, and their order, may be quite different, or they may vanish.", "In our tests on UO₂, CeO₂ and CeF₃, the gap in r²SCAN+U was about 1 to 3 eV too narrow (against the measured gaps in Chen and Kaltsoyannis, J. Phys. Chem. C 126, 11426, 2022; Lukens et al., Chemical Science, 2023; and Itoh et al., Journal of Luminescence, 2009).", "With spin–orbit coupling a gap in r²SCAN+U is usually too narrow, so it needn't be nearer the real one than the gap without.", "r²SCAN+U can choose the wrong magnetic order, or give one to a crystal that really has none."], "caution": "Some of these results are doubtful; see the notes after them.", "structure": {"cell": {"a": 5.92, "b": 10.192, "c": 8.094, "beta": 105.15}, "sites": [["Cs", "2i", 0, 0.2381, 0], ["Tl", "1g", 0.5, 0, 0.5], ["U", "1h", 0.5, 0.5, 0.5], ["Cl", "2m", -0.0043, 0, 0.2679], ["Cl", "2n", 0.0897, 0.5, 0.3056], ["Cl", "4o", 0.4106, 0.3186, 0.6899]], "relaxed_in": "r²SCAN+U (U = 1 eV on uranium)", "starting_structure": "a calculated one from the Alexandria database"}, "values": {"electron_mass_mₑ": 40, "electron_masses_by_direction_mₑ": {"along a": 33, "along b": 36, "normal to the ab plane": "over 50"}, "electron_density_of_states_mass_mₑ": 12, "effective_density_of_conduction_states_at_300_K_per_cm3": 1e+21, "conduction_bottom_at": "zone-boundary point k = (0.5, 0, 0)", "distance_to_the_next_conduction_band_of_its_spin_eV": 0.0, "distance_to_the_conduction_bottom_of_the_other_spin_eV": 0.45, "hole_mass_mₑ": 4.3, "hole_masses_by_direction_mₑ": {"along a": 1.5, "normal to the ab plane": 36, "along b": "over 50"}, "hole_density_of_states_mass_mₑ": 5.5, "effective_density_of_valence_states_at_300_K_per_cm3": 3.2e+20, "valence_top_at": "zone-boundary point k = (0.5, 0.5, −0.5)", "distance_to_the_next_valence_band_of_its_spin_eV": 0.14, "distance_to_the_valence_top_of_the_other_spin_eV": 0.01}, "ground_state": {"method": "r²SCAN+U", "program": "dft", "energy_above_hull_meV_per_atom": 124, "magnetic_order": "ferromagnetic", "kind_of_order_is_decided_in_this_method": false}, "notes_on_the_results": {"notes": ["The conduction band comes within 0.02 eV of its bottom at the zone-boundary point k = (0.5, 0, −0.5) too.", "Electrons, whose edge lies at the zone-boundary point k = (0.5, 0, 0): 32.6 mₑ along a, 36.5 along b and 58 normal to the ab plane, with a harmonic mean of 39.8. Their band comes within 0.02 eV of that edge at the zone-boundary point k = (0.5, 0, −0.5), where the gap counts as direct. Their density-of-states mass, that of one band with both spins which would hold as many carriers as all their valleys do, is 11.9 mₑ. At the edge's own wavevector, the next band of its spin lies 0.04 eV higher. Among the states within 0.1 eV of the edge, that vertical distance falls to zero. The other spin's edge lies about 0.45 eV higher.", "The valence band comes within 0.02 eV of its top at the zone-boundary point k = (0.5, 0, −0.5) too.", "Holes, whose edge lies at the zone-boundary point k = (0.5, 0.5, −0.5): 1.49 mₑ along a, 35.8 normal to the ab plane and 310 along b, with a harmonic mean of 4.28. Their band comes within 0.02 eV of that edge at the zone-boundary point k = (0.5, 0, −0.5), where the gap counts as direct. Their density-of-states mass, that of one band with both spins which would hold as many carriers as all their valleys do, is 5.47 mₑ. At the edge's own wavevector, the next band of its spin lies 0.38 eV lower. Among the states within 0.1 eV of the edge, that vertical distance falls to about 0.14 eV. The other spin's edge lies about 0.01 eV lower.", "The gap of these bands, 0.56 eV, is well under HSE06's, 1.46, so their edges may be other states than the real ones, or have other shapes.", "A check of the slopes at some points suggests that the interpolation makes the electrons about 12% too heavy.", "The remaining notes are on the crystal's structure and ground state.", "The crystal's relaxation moved far from the starting structure.", "The magnetic order is undecided, since the lowest states are too close to rank with confidence."], "on_the_method": {"known_error": "We have no test on magnets or on bands as narrow as its electrons' and holes', whose masses depend strongly on the functional and the U, and whose real carriers often hop as small polarons."}}, "run_times": {"this_property": ["r²SCAN+U single point with band energies, 5 runs (12 atoms, 96 k-points, spin-polarised): from 41 s (bands at 164 k-points) to 2.4 min (bands at 320 k-points) on 16 vCPUs, summing to 6.6 min.", "BoltzTraP2, band interpolation and Boltzmann transport (12 atoms, 12 bands, 264 irreducible k-points): 6 s on 4 vCPUs (AMD EPYC).", "Together these used 1.8 vCPU-hours."]}}